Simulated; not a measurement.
{"formula": "MgV4O10", "space_group": "P-1", "property": "relaxed structure and formation energy", "method": {"name": "r²SCAN+U (U = 1 eV on V)", "program": "dft", "known_error": "On oxides and halides with a U in our tests, it missed measured formation enthalpies by 0.03 eV per atom and volumes by 1% on average. Its competing phases and elements may have used one too. Put on one zero, their energies agreed within 0.13 meV per atom in nine of ten, but about one magnetic run in fifty ended in another state."}, "notes": ["A learned potential took the relaxation's first steps, and DFT finished it. No distortion of lower symmetry was looked for, except any that an order of spins or orbitals brings, so the crystal may be unstable against one.", "The hull is built from a list of measured and predicted phases of these elements, in the same method. Most of those were relaxed by a learned potential and then loosely by DFT, which in a few left the potential's cell as it was.", "The energies of the metals with a U, and of O₂, F₂ and Cl₂, each have a shift that is fitted to measured formation enthalpies.", "A label such as V1 counts that element's sites, in the structure's order.", "The formation energy is relative to hcp Mg, V's fitted energy and O₂'s fitted energy.", "Its gap is called direct or indirect in the zone of the magnetic cell, which is twice as large as the crystal's primitive cell and folds its bands.", "In our tests on six oxides and oxyhalides of Ti or V with one d electron, the gap in r²SCAN with a U was 0.1 to 0.7 eV too narrow in three, but about 0.8 too wide in the three whose measured gaps are only 0.1 to 0.2 eV.", "r²SCAN+U can choose the wrong magnetic order, or give one to a crystal that really has none.", "A U can give moments to a compound with one d electron that really has none, as it does the metal SrVO₃, and VO₂, whose ions really pair."], "caution": "Some of these results are doubtful; see the notes after them.", "values": {"formation_energy_eV_per_atom": -2.485, "energy_above_hull_meV_per_atom": 30, "band_gap_eV": 1.89, "gap_is_direct": false, "least_direct_gap_eV": 1.9, "density_g_per_cm3": 3.18, "volume_Å3_per_atom": 13.5, "magnetic_order": "antiferromagnetic", "kind_of_order_is_decided_in_this_method": true, "net_moment_μB_per_formula_unit": 0.0, "dimensions_of_bonding": 3, "is_polar": false, "nearest_neighbours_Å": {"V–O": 1.62, "Mg–O": 2.06}, "neighbours": {"Mg": "6 O (2 at 2.06, 2 at 2.08 and 2 at 2.15 Å) [MgO₆ octahedron, angles 83 to 97°]", "V1": "4 O at 1.65 to 1.80 Å [VO₄ tetrahedron, angles 103 to 112°]", "V2": "5 O (1 at 1.62 and 4 at 1.91 to 2.00 Å) [VO₅ square pyramid]", "O1 and O4": "1 V at 1.62 to 1.65 Å and 1 Mg at 2.06 to 2.08 Å", "O2": "2 V at 1.76 and 1.97 Å and 1 Mg at 2.15 Å", "O3": "2 V at 1.69 and 1.91 Å (165° apart)", "O5": "3 V (1 at 1.80, 1 at 1.98 and 1 at 2.00 Å)"}, "shortest_distances_of_other_pairs_Å": {"V–V": 3.0, "Mg–V": 3.4}, "lowest_mixture_of_other_formulas": [{"formula": "MgV2O6", "space_group": "C2/c", "share_of_atoms": 0.6, "formation_energy_eV_per_atom": -2.549, "structure_is_by_analogy": true}, {"formula": "VO2", "space_group": "P2_1/c", "share_of_atoms": 0.4, "formation_energy_eV_per_atom": -2.465, "structure_is_from": "our own calculations"}], "energy_above_that_mixture_meV_per_atom": 30}, "structure": {"cell": {"a": 5.635, "b": 5.803, "c": 6.577, "alpha": 91.97, "beta": 103.93, "gamma": 103.05}, "sites": [["Mg", "1a", 0, 0, 0], ["V", "2i", 0.1628, 0.5525, 0.2785], ["V", "2i", 0.3941, 0.658, 0.8359], ["O", "2i", 0.0067, 0.251, 0.7813], ["O", "2i", 0.0582, 0.7199, 0.8083], ["O", "2i", 0.295, 0.574, 0.5392], ["O", "2i", 0.3834, 0.1031, 0.1328], ["O", "2i", 0.3946, 0.5749, 0.1287]], "relaxed_in": "r²SCAN+U (U = 1 eV on V)", "before_relaxation": {"source": "a calculated one from the Materials Project", "space_group": "P1", "cell": {"a": 5.875, "b": 6.712, "c": 7.642, "alpha": 72.58, "beta": 69.11, "gamma": 75.65}, "sites": [["Mg", "1a", 0, 0, 0], ["V", "1a", 0.1552, 0.3181, 0.5704], ["V", "1a", 0.4291, 0.7249, 0.7057], ["V", "1a", 0.596, 0.1611, 0.7585], ["V", "1a", 0.9953, 0.8846, 0.4907], ["O", "1a", 0.0199, 0.5805, 0.5602], ["O", "1a", 0.1912, 0.7439, 0.9083], ["O", "1a", 0.2335, 0.191, 0.7938], ["O", "1a", 0.3214, 0.8388, 0.5095], ["O", "1a", 0.4142, 0.3, 0.3976], ["O", "1a", 0.5498, 0.4631, 0.7054], ["O", "1a", 0.6564, 0.89, 0.6758], ["O", "1a", 0.6654, 0.0782, 0.9661], ["O", "1a", 0.9347, 0.1591, 0.5723], ["O", "1a", 0.9945, 0.9639, 0.2616]]}}, "notes_on_the_results": {"notes": ["The crystal's relaxation moved far from the starting structure.", "The crystal's relaxation began in space group P1 with 15 atoms in the primitive cell, and ended within 0.03 Å of the higher symmetry of space group P-1.", "Through its 6 O, Mg shares corners with 8 V. Through its 4 O, V1 shares corners with 2 Mg and 4 V (V–O–V 107 to 165°). Through its 5 O, V2 shares an edge with 1 V, and corners with 2 Mg and 4 V (V–O–V 107 to 165°).", "Another structure of this formula, one from the Materials Project in space group P-1 too but with its atoms arranged differently, lies 10 meV per atom below the crystal. That structure has a formation energy of −2.495 eV per atom and 12.1 Å³ per atom, and is listed with 15 atoms in its primitive cell. On its own mesh of k-points, that structure's gap is 1.1 eV in r²SCAN+U (a full calculation may find another magnetic order, and a gap that differs by about 1 eV).", "The MgV₂O₆ in the mixture lies 12 meV per atom below a measured form, which is in space group C2/m (COD 1522587).", "Occupations of the d shells' natural orbitals, out of 1 for each spin, with U = 1 eV on V: V1, majority 0.38, 0.34, 0.33, 0.30, 0.28 and minority 0.37, 0.34, 0.32, 0.29, 0.27; V2, majority 0.96, 0.36, 0.30, 0.28, 0.24 and minority 0.31, 0.25, 0.23, 0.22, 0.09.", "The electrons with a U may settle in several states, and this is the lowest that a search found in this cell."]}, "run_times": {"relaxation_and_ground_state": ["The learned potential PET-OMat, first guess at the structure, which DFT may not use (15 atoms): 11 s on 4 vCPUs (AMD EPYC).", "r²SCAN+U single point, 9 runs (15 atoms): from 9 s (48 k-points, light settings) to 29 s (48 k-points, spin-polarised, light settings) on 4 vCPUs (AMD EPYC), summing to 3.7 min.", "r²SCAN+U single point, 27 runs (spin-polarised): from 10 s (30 atoms, 18 k-points, light settings) to 69 s (30 atoms, 120 k-points) on 16 vCPUs (AMD EPYC), summing to 12 min.", "r²SCAN+U search for the lowest filling of the orbitals, 2 runs (spin-polarised, light settings): 16 s (15 atoms, 12 k-points) and 27 s (30 atoms, 9 k-points) on 4 vCPUs (AMD EPYC).", "r²SCAN+U relaxation, 7 runs (spin-polarised): from 31 s (15 atoms, 48 k-points, 6 steps) to 89 s (30 atoms, 24 k-points, 15 steps) on 16 vCPUs (AMD EPYC), summing to 5.8 min.", "r²SCAN+U single point with band energies, 3 runs (30 atoms, 120 k-points, spin-polarised): from 30 s (bands at 15 k-points) to 60 s (bands at 107 k-points) on 16 vCPUs (AMD EPYC), summing to 2.2 min.", "Together these used 5.7 vCPU-hours."]}}